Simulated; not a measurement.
{"formula": "Au", "space_group": "Fm-3m", "property": "dilute substitutional solute", "of": {"solute": "Rh"}, "method": {"name": "r²SCAN supercell, relaxed in a fixed cell and corrected for its strain", "program": "dft", "known_error": "In pure non-magnetic metals, plain r²SCAN missed 22 measured heats of solution by 0.13 eV on average and up to 0.5, 32 changes of volume by 0.6 Å³ and up to 3.8, with transition metals' the worst, and 18 bindings with a vacancy by 0.07 eV and up to 0.2, and all three heats at saturation were 0.3 to 0.7 eV too high."}, "notes": ["One atom of Rh took the place of one of Au in a supercell of 48 atoms that repeats every 10.1 Å, and the atoms were relaxed in the fixed cell.", "No site between the atoms was calculated. Each relaxation kept its starting symmetry, so a lower form with less would have been missed. Zero-point motion and the entropy of vibrations are left out.", "The values leave out spin–orbit coupling."], "structure": {"cell": {"a": 4.124}, "sites": [["Au", "4a", 0, 0, 0]], "relaxed_in": "r²SCAN", "starting_structure": "a measured one from the Crystallography Open Database"}, "values": {"replaces": "Au", "heat_of_solution_from_its_element_eV": 0.38, "heat_of_solution_at_saturation_eV": 0.38, "change_of_volume_Å3_per_solute_atom": -4.2, "strongest_binding_with_a_neighbouring_vacancy_eV": -0.18}, "ground_state": {"method": "r²SCAN", "program": "dft", "energy_above_hull_meV_per_atom": 0, "magnetic_order": "none"}, "notes_on_the_results": {"notes": ["Its heat of solution is 0.38 eV, counted from fcc Rh (space group Fm-3m). None of the compounds of Rh that were calculated would form first, so the heat at saturation is the same. The higher that is, the less dissolves.", "Relaxing moves the nearest atoms: 12 Au by 0.04 Å inwards on average. By the cell's stress and the host's bulk modulus, each atom of Rh would shrink the crystal by 4.2 Å³, or 24% of a mean atom's volume. The Rh has next to no moment.", "Its binding energy with a vacancy of Au at 2.92 Å is −0.18 eV, so they repel. There the Rh moves 0.04 Å away from the empty site. That is counted from the solute and the vacancy in cells of their own, with every cell corrected for its strain."]}, "run_times": {"this_property": ["Choice of a supercell: 2 s on 16 vCPUs (AMD EPYC).", "r²SCAN single point, 3 runs (1 atom, 8,640 k-points): 40 to 45 s each on 4 vCPUs (AMD EPYC), summing to 2.2 min.", "r²SCAN single point, 5 runs: from 75 s (48 atoms, 3×3×3 k-mesh, spin-polarised) to 6.1 min (47 atoms, 180 k-points) on 16 vCPUs (AMD EPYC), summing to 17 min.", "r²SCAN relaxation in a fixed cell, 6 runs (3×3×3 k-mesh): from 43 s (48 atoms, 3 steps) to 1.8 min (47 atoms, 5 steps) on 16 vCPUs (AMD EPYC), summing to 7.0 min.", "Together these used 6.5 vCPU-hours.", "Its runs, timed or not, include those on the perfect crystal, but not any shared ones behind its elements' energies and its competing phases."]}}